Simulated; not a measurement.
{"formula": "Cs2LiScCl6", "space_group": "R-3m", "property": "dielectric response", "method": {"name": "r²SCAN perturbation theory for the field, and r²SCAN+rVV10 finite displacements for the vibrations, at 0 K", "program": "dft", "known_error": "In our tests against measurements, in r²SCAN, electronic permittivities under 5, in transition metals' compounds, were typically 10% off (4 crystals), and static ones under 20 were 4% off (85, mostly measured at room temperature)."}, "notes": ["The indices and the reflectance, at normal incidence, hold well below the gap and above the vibrations, and the polarisability is by Clausius and Mossotti's relation. A single permittivity is a mean over directions, and the single index and the reflectance follow from the mean electronic permittivity. The principal indices are listed lowest first, and the birefringence is their spread.", "Tensors have x along a and y in the plane of a and b, and a Born tensor is that of the atom at its site's listed position, with a row for each direction of the field. An element's sites are numbered in the structure's order.", "The listed frequencies are harmonic, at Γ and transverse, with each degenerate set given once. Stability away from Γ wasn't calculated.", "The remaining notes are on the crystal's structure and ground state.", "The gap of a halide in r²SCAN+rVV10 is typically 25 to 35% too narrow, by our tests."], "structure": {"cell": {"a": 7.224, "c": 35.647}, "sites": [["Cs", "6c", 0, 0, 0.1261], ["Cs", "6c", 0, 0, 0.2893], ["Li", "6c", 0, 0, 0.4109], ["Sc", "3a", 0, 0, 0], ["Sc", "3b", 0, 0, 0.5], ["Cl", "18h", 0.1588, 0.8412, 0.4583], ["Cl", "18h", 0.1627, 0.8373, 0.0401]], "relaxed_in": "r²SCAN+rVV10", "starting_structure": "a measured one from the Crystallography Open Database"}, "values": {"static_permittivity": 7.7, "electronic_permittivity": 2.97, "ionic_permittivity": 4.73, "refractive_index": 1.72, "principal_refractive_indices": [1.721, 1.721, 1.728], "birefringence": 0.007, "reflectance_below_the_gap": 0.071, "electronic_polarisability_Å3_per_formula_unit": 25.4, "static_permittivity_tensor": [[7.33, 0, 0], [0, 7.33, 0], [0, 0, 8.44]], "electronic_permittivity_tensor": [[2.96, 0, 0], [0, 2.96, 0], [0, 0, 2.98]], "born_charges_e": [{"site": "Cs1", "mean": 1.33, "tensor": [[1.34, 0, 0], [0, 1.34, 0], [0, 0, 1.3]]}, {"site": "Cs2", "mean": 1.38, "tensor": [[1.41, 0, 0], [0, 1.41, 0], [0, 0, 1.31]]}, {"site": "Li", "mean": 1.27, "tensor": [[1.18, 0, 0], [0, 1.18, 0], [0, 0, 1.44]]}, {"site": "Sc1", "mean": 3.58, "tensor": [[3.63, 0, 0], [0, 3.63, 0], [0, 0, 3.48]]}, {"site": "Sc2", "mean": 3.38, "tensor": [[3.26, 0, 0], [0, 3.26, 0], [0, 0, 3.62]]}, {"site": "Cl1", "mean": -1.22, "tensor": [[-1.33, 0.26, 0.39], [0.26, -1.02, -0.22], [0.34, -0.19, -1.3]]}, {"site": "Cl2", "mean": -1.27, "tensor": [[-1.5, 0.38, -0.52], [0.38, -1.06, 0.3], [-0.5, 0.29, -1.23]]}], "infrared_active_frequencies_cm-1": [41, 54, 70, 77, 79, 106, 111, 124, 147, 160, 164, 183, 213, 249, 286, 316, 329, 364], "permittivity_that_each_adds": [0.02, 0.0, 0.57, 0.03, 1.22, 0.04, 0.0, 0.0, 0.4, 0.54, 0.2, 0.14, 0.32, 0.49, 0.63, 0.1, 0.03, 0.0], "other_optical_frequencies_cm-1": [47, 53, 57, 57, 68, 68, 84, 87, 100, 112, 150, 152, 157, 168, 198, 218, 235, 270, 289, 323], "highest_polar_longitudinal_frequency_cm-1": 366}, "ground_state": {"method": "r²SCAN+rVV10", "program": "dft", "energy_above_hull_meV_per_atom": 0, "magnetic_order": "none"}, "notes_on_the_results": {"notes": ["Of the 4.73 that the ions add to the mean permittivity, 1.22 comes from the vibration at 79 cm⁻¹ (kinetic energy 48% Cs and 42% Cl), 0.63 from that at 286 cm⁻¹ (61% Sc and 38% Cl) and 0.57 from that at 70 cm⁻¹ (50% Cs and 39% Cl). The polar vibrations' mean frequency, weighted by what each adds and taken over inverse squares, is 109 cm⁻¹.", "The lowest optical vibration's kinetic energy is 63% Cs and 29% Cl, and the highest one's 58% Sc, 29% Cl and 13% Li.", "The structure's symmetry forbids piezoelectricity."]}, "run_times": {"this_property": ["r²SCAN+rVV10 finite-difference Γ-point phonons with their ground state (20 atoms, 25 k-points): 79 s on 16 vCPUs (AMD EPYC).", "r²SCAN DFPT permittivity and Born charges with their ground state (20 atoms, 25 k-points, further k-points of its own for the field's response): 18 s on 16 vCPUs (AMD EPYC).", "Together these used 26 vCPU-minutes."]}}